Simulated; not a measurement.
{"fragment": "Mo(N(CH3)2)4", "formula": "MoC8H24N4", "covered_by": "O*, 20 in the cell, or 11.4 a nm²", "face": "Mo(110)", "about": "Part of a network of reactions for the thermal atomic layer deposition of Mo on itself. The slab was cut from the crystal at rev-vdW-DF2's lattice (a = 3.149 Å), and is 6.7 Å thick, with its lowest 50% of atoms held. In rev-vdW-DF2's tests of this slab with Cl, CO and an adatom, a finer k-mesh than the energies' moved an energy of adsorption by up to 0.03 eV (1.5%), a wider cell (where the site was the same) by 0.02 eV (0.8%), and more held layers by 0.02 eV (0.9%), where the percentages are of those energies' mean size. ", "method": "Plane-wave PAW DFT in our DFT code. rev-vdW-DF2 made the structures and vibrations, from starts that learned potentials proposed, and r²SCAN+rVV10, optB88-vdW and RPBE are single points on those structures. optB88-vdW is close kin to rev-vdW-DF2, so their agreement shows little. RPBE has no dispersion, so it binds large fragments too weakly, to the slab and to each other. A star marks what is adsorbed. Energies are electronic, with no zero-point energy unless they say so. PET-MAD ran with D3 dispersion. The slab is Mo100, with its lowest 50 atoms held, in a cell of 1.75 nm² by 27.5 Å, with a dipole correction. Its k-mesh is 2×2 shifted for structures and 3×3 for energies, which are extrapolated from a Gaussian smearing of 0.2 eV. Each energy had a search for lower electronic states. rev-vdW-DF2's also tested for a magnet, and the other methods have spin only where it found one. In a bond or a structure the slab's atoms are marked (s) and the layer's (l), and z is from the slab's highest atom under the layer alone. Atoms count as bonded within 1.22 times the sum of their covalent radii plus 0.1 Å, and hollows of different stacking aren't told apart. Wavenumbers are with the slab held still, so by the reduced mass the stretch of a bond to one of its atoms is too low, by up to about half where that atom is much the lighter. The layer is held still too, so the stretch of a heavy atom's bond to one of its light atoms can be several times too low. The layer's copies are spectators, and whatever the equation names is added to them. Every structure has that same count, which stay whole on the slab but are arranged anew, and its energy is taken against the layer alone, as its own search arranged it, which needn't be the lowest way. What is added can squeeze the spectators into the rest of a small cell, which can cost more than on a wide face at this coverage. Only a metal atom that is added, bare or in a complex, may bond to spectators, and not if one of its ligands is their like. Any other bond to one counts as another species, and so as another step. Whether such a layer would form, or last at a process's temperature, isn't tested here.", "the_layer_alone_in_rev-vdW-DF2": {"copies_by_their_bonds": {"O to 3 Mo": 16, "O to 4 Mo": 4}}, "known_errors": ["Against 9 binding energies of H, O and small molecules on Ru, Rh and Ir, derived from measurements, the mean absolute error was 0.33 eV (29% of the mean size) in rev-vdW-DF2, 0.49 (43%) in r²SCAN+rVV10, 0.33 (29%) in optB88-vdW and 0.29 (25%) in RPBE. In rev-vdW-DF2, all of them were too strong. RPBE's error is mostly that of NH₃ and two alkanes, which it binds too weakly or not at all. In rev-vdW-DF2, 7 differences between them of over 0.2 eV (0.61 on average) were 25% off, and 100% had the right sign. So rev-vdW-DF2 missed our pass mark (0.2 eV and 25%, with differences under 50% off and 85% right in sign). Trends between faces are barely tested. No measured case had a halogen, a precursor or a large ligand, or was on Mo or a compound.", "In all 26 whole reactions that were checked against tabulated enthalpies (of metal halides, carbonyls and RuO₄), all four methods put the way from the gaseous precursor to the film too far uphill, by a mean 1.6 to 1.9 eV a molecule (47% to 57% of the mean size). Their spread doesn't show this error, and how it's shared among the steps is unknown.", "That check is of clean faces. Among spectators only two values were checked, water's binding among O on Ru and CO's barrier to burning among O on Rh (with 0.44 of a layer, against the measured 0.5), and the mean absolute error was 0.18 eV (20% of the mean size) in rev-vdW-DF2, 0.33 (37%) in r²SCAN+rVV10, 0.18 (21%) in optB88-vdW and 0.27 (30%) in RPBE. These are too few for a pass.", "A lower arrangement may exist. A fragment that is no step's reactant has seldom had such a start.", "Of 161 random states and tops on covered faces, a search twice as long from another seed found one lower by over 0.1 eV for 29 (18%), by 1.12 eV at most, and only a higher one for 25. It found one for 1 of the 2 that had none.", "In 14 random cases with no spin in the narrower cells, VASP's r²SCAN+rVV10 gave the saddles' heights over their two ends within 0.008 eV of this program's on average (1.0% of their mean size), and 0.04 eV at worst."], "search": "The learned potential PET-MAD relaxed 56 starts, and then 104 changes to the lowest. The starts brought the free molecule down onto the layer or into a hole in it, or took its poses from the clean face, so a lower form may lie behind a barrier. Some were set aside, as it broke up (4 starts); two spectators came within bonding distance (3 starts); one of the slab's atoms left its site (1 start). Another learned potential relaxed the lowest again. DFT relaxed 5 of the proposed structures.", "reaction": "Mo(N(CH3)2)4(g) → Mo(N(CH3)2)4*", "its_energy_eV": {"covered": {"rev-vdW-DF2": -2.2, "r²SCAN+rVV10": -2.45, "optB88-vdW": -2.5, "RPBE": -0.78, "range": "1.72 eV, 87% of their mean size (0.30 eV without RPBE)", "signs": "agree"}, "clean": {"rev-vdW-DF2": -4.01, "r²SCAN+rVV10": -4.4, "optB88-vdW": -3.98, "RPBE": -0.48}}, "rise_from_the_clean_face_eV": {"rev-vdW-DF2": 1.81, "r²SCAN+rVV10": 1.95, "optB88-vdW": 1.48, "RPBE": -0.31, "range": "2.26 eV, 163% of their mean size (0.47 eV without RPBE)", "signs": "differ, but only by RPBE's"}, "entrance": "PET-MAD pressed the molecule through the layer onto the slab and lifted it off in several ways, and DFT relaxed only the highest point of the lowest one or two, with the height of its centre held and springs that keep its bonds from stretching far, which can raise it. A point whose layer then moved by over 0.8 Å is passed over, so the easiest way in may be lower. It lay 3.0 Å from the slab, and at -1.67 eV against the free molecule in rev-vdW-DF2. So no clear barrier over the gas was seen, but the potential may hide one further in.", "in_rev-vdW-DF2": {"bonded": "it lies clear of the slab", "bonded_on_the_clean_face": "Mo to 4 Mo; N to 1 Mo (×3)", "bonds_to_the_slab_Å": "none, and the nearest contact is 3.11 Å", "own_bonds_Å": {"Mo1–N6": 1.91, "C2–N6": 1.46, "N6–C7": 1.46, "Mo1–N15": 1.93, "C11–N15": 1.46, "N15–C16": 1.46, "Mo1–N24": 1.91, "C20–N24": 1.46, "N24–C25": 1.46, "Mo1–N33": 1.95, "C29–N33": 1.46, "N33–C34": 1.46}, "bader_charge_e": 0.97, "bader_charges_e": {"Mo1": 2.0, "C2": 0.31, "N6": -1.06, "C7": 0.33, "C11": 0.33, "N15": -1.07, "C16": 0.31, "C20": 0.3, "N24": -1.06, "C25": 0.33, "C29": 0.33, "N33": -1.07, "C34": 0.34}, "work_function_eV": {"the_layer_alone": 6.07, "with_it": 3.61}, "moment_of_the_cell_μB": 0.97, "wavenumbers_cm-1": "27 34 42 48 55 63 74 78 96 99 110 121 124 138 145 158 169 182 190 198 200 205 209 226 232 244 267 271 293 295 313 326 334 346 355 548 562 579 592 920 926 933 942 1022 1023 1027 1031 1043 1044 1047 1058 1089 1090 1096 1106 1124 1127 1137 1144 1230 1234 1235 1239 1377 1381 1383 1387 1398 1402 1405 1405 1410 1412 1417 1422 1425 1426 1431 1434 1436 1437 1439 1441 1451 1453 1453 1456 2873 2877 2882 2891 2899 2901 2902 2905 2910 2917 2946 2949 2967 2970 2979 2984 3000 3007 3011 3020 3028 3034 3037 3049", "to_the_nearest_spectators_Å": ["H17–O(l) 2.22", "H23–O(l) 2.31", "H17–O(l) 2.36"], "structure_Å": "Mo1 0.00 0.00 5.12; C2 1.98 -1.98 4.41; H3 2.87 -2.19 5.02; H4 2.16 -2.32 3.37; H5 1.14 -2.55 4.81; N6 1.69 -0.54 4.42; C7 2.85 0.30 4.13; H8 2.57 1.36 4.13; H9 3.65 0.13 4.87; H10 3.24 0.04 3.13; C11 -2.91 -0.33 4.64; H12 -3.36 -0.13 3.65; H13 -2.88 0.61 5.21; H14 -3.57 -1.04 5.18; N15 -1.58 -0.90 4.48; C16 -1.59 -2.20 3.83; H17 -2.25 -2.18 2.95; H18 -0.59 -2.48 3.46; H19 -1.95 -2.98 4.53; C20 0.08 2.63 3.80; H21 -0.83 3.02 3.32; H22 0.74 3.47 4.04; H23 0.59 1.97 3.08; N24 -0.26 1.89 5.02; C25 -1.02 2.68 5.98; H26 -0.44 3.58 6.26; H27 -1.97 3.02 5.53; H28 -1.24 2.10 6.88; C29 0.90 0.44 7.94; H30 1.78 -0.16 8.26; H31 0.35 0.74 8.85; H32 1.26 1.35 7.44; N33 0.03 -0.32 7.05; C34 -0.48 -1.53 7.68; H35 -1.04 -1.29 8.59; H36 0.35 -2.22 7.97; H37 -1.14 -2.07 6.99; O(l) -3.01 -1.13 1.15; O(l) 1.66 1.14 1.21; O(l) -2.09 -3.68 1.14"}, "notes": ["Mo(N(CH3)2)4* is bound differently on the clean face (Mo to 4 Mo; N to 1 Mo (×3)), so the two faces' values are of unlike states."], "doubts": ["Some of these results are doubtful; see the notes after them."], "notes_on_the_results": {"doubts": ["Mo(N(CH3)2)4* has no bond to the surface, but a Bader charge of +0.97 e in rev-vdW-DF2. The energy of such a transfer of charge depends on the cell's area, and these functionals tend to overstate it.", "In rev-vdW-DF2 1 of 5 starts of Mo(N(CH3)2)4* didn't stay as they were. The lowest of those became Mo(N(CH3)2)3* + N(CH3)2*, 0.46 eV below the given state, which may be short-lived.", "On PET-MAD 6 of 56 starts of Mo(N(CH3)2)4* broke up, so it may split where it reaches the slab, as most of those starts put it in a ready hole in the layer. Its state is only the lowest that stayed whole.", "In rev-vdW-DF2 1 of 4 starts of Mo(N(CH3)2)4* on the clean face didn't stay as they were. The lowest of those became Mo(N(CH3)2)3* + N(CH3)2*, 0.15 eV above the given state, which may be short-lived."]}, "run_times": ["a search for a fragment's layers with the learned potential PET-MAD (137 atoms): 3,365 s on 16 vCPUs (AMD EPYC).", "anneals by molecular dynamics, and relaxations with a learned potential, and not DFT (120 atoms): 127 s on one shared H100.", "relaxations with a learned potential, and not DFT, 2 runs (120 to 157 atoms): 2 to 3 s each on one shared H100.", "rev-vdW-DF2 relaxation of a slab in our DFT code, 9 runs (120 to 157 atoms): 97 to 2,979 s each on 16 vCPUs (AMD EPYC, Intel Xeon).", "rev-vdW-DF2 single point on a slab in our DFT code, with a search for lower electronic states, 3 runs (120 atoms): 64 to 420 s each on 16 vCPUs (AMD EPYC).", "a search for a fragment's poses with the learned potential PET-MAD (137 atoms): 849 s on 16 vCPUs (AMD EPYC).", "a search for a fragment's poses among spectators with the learned potential PET-MAD (157 atoms): 2,321 s on 16 vCPUs (AMD EPYC).", "a run of our DFT code that needed more memory, 2 runs (120 atoms): 202 to 266 s each on 16 vCPUs (AMD EPYC).", "rev-vdW-DF2 single point on a slab in our DFT code, with a search for lower electronic states, 4 runs (120 to 157 atoms): 293 to 639 s each on 32 vCPUs (AMD EPYC, Intel Xeon).", "r²SCAN+rVV10 single point on a slab in our DFT code, with a search for lower electronic states, 2 runs (120 atoms): 423 to 1,505 s each on 16 vCPUs (AMD EPYC, Intel Xeon).", "optB88-vdW single point on a slab in our DFT code, with a search for lower electronic states, 2 runs (120 atoms): 124 to 142 s each on 16 vCPUs (AMD EPYC).", "RPBE single point on a slab in our DFT code, with a search for lower electronic states, 2 runs (120 atoms): 119 to 359 s each on 16 vCPUs (AMD EPYC, Intel Xeon).", "rev-vdW-DF2 force constants of an adsorbate by finite differences in our DFT code, 7 runs (157 atoms): 2,935 to 6,530 s each on 16 vCPUs (AMD EPYC, Intel Xeon).", "r²SCAN+rVV10 single point on a slab in our DFT code, with a search for lower electronic states, 2 runs (157 atoms): 679 to 1,014 s each on 32 vCPUs (Intel Xeon).", "optB88-vdW single point on a slab in our DFT code, with a search for lower electronic states, 2 runs (157 atoms): 533 to 1,227 s each on 32 vCPUs (Intel Xeon).", "RPBE single point on a slab in our DFT code, with a search for lower electronic states, 2 runs (157 atoms): 491 to 1,602 s each on 32 vCPUs (Intel Xeon).", "rev-vdW-DF2 relaxation with a molecule's height held in our DFT code, with the learned potential PET-MAD choosing the steps, 2 runs (157 atoms): 1,171 to 1,613 s each on 16 vCPUs (Intel Xeon)."]}